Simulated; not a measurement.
{"formula": "Sc2Si2O7", "space_group": "C2/m", "property": "point defect", "of": {"defect": "Cl on O's site", "site": ["O", "2c", 0, 0, 0.5]}, "method": {"name": "HSE06 supercell at one k-point, with the atoms held where r²SCAN left them after a search in PBEsol, and corrected for its size", "program": "VASP 6.6.1, with our DFT code for the band gap and the permittivities, and pydefect 0.10.1 for the correction", "known_error": "Twenty donors' levels were 0.13 eV from measured ones on average, but the eight deeper than 0.1 eV were 0.3 off and the worst 1.2."}, "notes": ["Charges from +1 to −1 were calculated, in a supercell of 88 atoms whose images lie 10.2 Å apart. There, at one mean-value k-point, away from Γ, VASP relaxed nine defect structures with PBEsol, and then, with r²SCAN, the best at each charge that the defect held. A relaxation stops, often at its first step in the second functional, once it is predicted to gain under 4 meV more in the first or 8 meV in the second, and that gain is counted. One that runs out of steps may have up to 50 meV left. The size correction (after Kumagai and Oba) uses a static permittivity of 8.6 to 11.3 by axis. Of three sites it is on the one that is lowest at a charge of +1, by 0.31 and 1.04 eV in PBEsol. Its other charges were started only there, and on another site its levels may differ.", "Only the nearest neighbours are listed, so longer bonds may be left out.", "The remaining notes are on the crystal's structure and ground state.", "The gap in r²SCAN is typically 20 to 30% too narrow, by our tests."], "caution": "Some of these results are doubtful; see the notes after them.", "values": {"host_band_gap_eV": 6.39, "stable_charges": null, "transition_levels": [{"charges": "+1/-1", "above_valence_band_eV": null, "below_conduction_band_eV": null}]}, "structure": {"cell": {"a": 6.514, "b": 8.5, "c": 4.688, "beta": 102.81}, "sites": [["Sc", "4g", 0, 0.3097, 0], ["Si", "4i", 0.2239, 0, 0.408], ["O", "2c", 0, 0, 0.5], ["O", "4i", 0.3939, 0, 0.7204], ["O", "8j", 0.2359, 0.1575, 0.2131]], "relaxed_in": "r²SCAN", "starting_structure": "a measured one from the Crystallography Open Database"}, "ground_state": {"method": "r²SCAN", "program": "our DFT code", "energy_above_hull_meV_per_atom": 0, "magnetic_order": "none"}, "notes_on_the_results": {"notes": ["VASP then ran HSE06 on three of the defect's structures and on the perfect cell, with the atoms held. Those are the states that were stable in r²SCAN or might become so, and the hybrid hasn't tested any other charge. The valence-band top is the perfect cell's highest level, moved by r²SCAN's step from its k-point to the true top, and the gap of 6.4 eV is HSE06's by our DFT code.", "As the Fermi level rises through the gap, the defect's charge seems to go from +1 to −1. (+1/−1) isn't settled: at a charge of 0, the study in r²SCAN, with self-interaction taken out, traps its electron, and the hybrid binds it less than that study does, and by under 0.6 eV if at all, on a structure from that study. Whatever that state's energy, the charges +1 and −1 cross 5.96 eV above the valence-band top and 0.43 eV below the conduction-band bottom, so the donor level is at least that deep. The charge of −1 may not be stable at all, since the state at a charge of 0 may lie lower.", "Counting from the valence-band top, the study from r²SCAN's energies, in the same gap, has (+1/0) at 5.51 eV; (0/−1) unsettled at 6.07 eV. That study's energy at a charge of 0 isn't plain r²SCAN's, whose self-interaction tends to spread a carrier. The trapped electron's energy is taken from its orbital, as calculated in the same structure without that carrier.", "At a charge of +1, it has 2 Si at 2.31 Å and 4 O at 2.67 to 2.80 Å, where O had 2 Si at 1.61 Å and 4 O at 2.54 to 2.62 Å, and 2 Si atoms have moved 0.7 Å away from the defect's site. At a charge of −1, it has 2 Si at 2.30 to 2.39 Å, 4 O at 2.47 to 2.79 Å and 2 Sc at 2.52 to 2.97 Å, where O had 2 Si at 1.61 Å and 3 O at 2.54 to 2.62 Å, and lies 1.2 Å off the site.", "With self-interaction taken out, the study in r²SCAN traps an electron 0.88 eV from the conduction-band bottom, at a charge of 0. Methods can differ by half an eV or more on such a carrier, even on one structure.", "At a charge of −1 the extra electrons spread widely from each of the search's usual starting structures that settled in PBEsol, whose conduction band lies too low. So two distorted starting structures were relaxed again at a k-point where that band lies 0.24 eV higher. The lowest structure that kept those electrons localised was relaxed in r²SCAN at the usual k-point, and kept them there too.", "These further numbers aren't settled. A state at a charge of 0 isn't counted, since a carrier is bound less than in r²SCAN with its self-interaction taken out. If it is counted, then by HSE06's own states, at +1, 0 and −1, the metastable (+1/0) lies 0.10 eV below the conduction-band bottom.", "HSE06 often makes so wide a gap too narrow, by a few tenths of an eV or, in the widest, by over 2 eV, so levels may lie further from one edge or both than is given, and one just inside the true gap may be missed."]}, "run_times": {"this_property": ["Our DFT code, r²SCAN single point (11 atoms, 80 k-points): 6 s on 4 vCPUs (AMD EPYC).", "Our DFT code, HSE06 single point with band energies (11 atoms, 48 k-points, bands at 2 k-points): 16 s on 16 vCPUs (AMD EPYC).", "Our DFT code, r²SCAN single point with band energies (11 atoms, 144 k-points, bands at 4 k-points): 8 s on 4 vCPUs (AMD EPYC).", "Our DFT code, r²SCAN DFPT Γ-point phonons, permittivity and Born charges with their ground state (11 atoms, 80 k-points, further k-points of its own for the field's response): 67 s on 16 vCPUs (Intel Xeon).", "pydefect, finite-size charge corrections, 17 runs: 2 to 5 s each on 4 vCPUs (AMD EPYC), summing to 43 s.", "Its runs, timed or not, include those on the perfect crystal, and the semilocal search for the defect's structures."]}}